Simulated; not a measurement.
{"formula": "Ra2NpS6", "space_group": "P4_2/nmc", "property": "Mössbauer parameters", "of": {"nucleus": "237Np"}, "method": {"name": "r²SCAN+rVV10", "program": "dft", "known_error": "In our tests its isomer shifts missed 6 measured ones by 6 mm/s on average, of a range of 92."}, "notes": ["The parameters are for atoms at rest. They are calculated with harder PAW data than usual. Velocities are for the γ ray of 59.54 keV. The coupling is eQVzz, for the ground level's tabulated quadrupole moment Q of +3886 mb (Stone, IAEA, INDC(NDS)-0833, 2021).", "The isomer shift is against NpAl₂, from the density at the nucleus by a straight line that is fitted to the measured shifts of 6 sites. So few sites, of which only one is in a metal, make the known error itself unsure. The one of Np(VI) was missed by 16 mm/s when it was left out of the fit. We haven't compared this nucleus's calculated couplings with measured ones.", "Spin–orbit coupling is left out, which can move the gradients at and beside Np. In our tests it moved some heavy elements' by next to nothing, and Bi's in Bi₂Se₃ by over half.", "The gradients are those of the magnetic state, whose order, uneven filling of the orbitals or slight distortion can give a site a gradient or an asymmetry that the structure's symmetry forbids.", "The remaining notes are on the crystal's structure and ground state.", "Nearly all the compounds of Ra from which the hull is built are copies of like elements' compounds, so a missing competing phase is likelier than usual.", "A partly filled 5f shell has several states in r²SCAN, and a calculation can end in one that is up to 0.1 eV per atom above the lowest, with another gap and another ranking of the magnetic orders.", "The ground state's moments on neptunium are the spins alone, without the orbital moments that spin–orbit coupling brings. The real moments on neptunium, and their order, may be quite different, or they may vanish.", "r²SCAN puts the filled 5f levels of neptunium too high and the empty ones too low, so the real gap may be much wider than r²SCAN's.", "r²SCAN+rVV10 can choose the wrong magnetic order, or give one to a crystal that really has none."], "caution": "The crystal's structure or ground state is in some doubt; see the notes after the results.", "structure": {"origin_choice": 2, "cell": {"a": 5.516, "c": 15.966}, "sites": [["Ra", "4c", 0.75, 0.25, 0.1163], ["Np", "2a", 0.75, 0.25, 0.75], ["S", "4d", 0.25, 0.25, 0.2298], ["S", "8g", 0.25, 0.5623, 0.4139]], "relaxed_in": "r²SCAN+rVV10", "starting_structure": "a guess, made by putting other elements into another crystal's structure, with its cell estimated from like compounds, by learned potentials and a fit to DFT's volumes"}, "values": {"sites": {"Np": {"isomer_shift_mm_per_s": 3, "quadrupole_coupling_mm_per_s": null}}}, "ground_state": {"method": "r²SCAN+rVV10", "program": "dft", "energy_above_hull_meV_per_atom": 4, "magnetic_order": "ferromagnetic", "kind_of_order_is_decided_in_this_method": false}, "notes_on_the_results": {"notes": ["At Np the calculation gives a quadrupole coupling eQVzz of −14.99 mm/s, from Vzz = −7.66 along c and η = 0.93, with Vzz in 10²¹ V/m².", "No quadrupole coupling is given as a value, since the f shell may be partly filled, and this calculation can't be relied on for which of its orbitals are filled.", "No hyperfine field is given, since at Np it usually comes mostly from the 5f electrons' orbital moment, which needs spin–orbit coupling.", "The remaining notes are on the crystal's structure and ground state.", "The magnetic order is undecided, since the lowest states are too close to rank with confidence."]}, "run_times": {"this_property": ["r²SCAN+rVV10 single point with electric field gradients (18 atoms, 100 k-points, spin-polarised, 800 eV cutoff): 7.8 min on 16 vCPUs (Intel Xeon)."]}}